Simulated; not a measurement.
{"step": "CH3CHCH2* → CH2CHCH2* + H*", "face": "Mo(321)", "about": "Part of a network of reactions for the thermal atomic layer deposition of Mo on itself. The slab was cut from the crystal at rev-vdW-DF2's lattice (a = 3.149 Å), and is 8.2 Å thick, with its lowest 45% of atoms held. It has narrow (110) terraces, between close-packed steps. In rev-vdW-DF2's tests of this slab with Cl, CO and an adatom, a finer k-mesh than the energies' moved an energy of adsorption by up to 0.02 eV (0.9%), a wider cell (where the site was the same) by 0.010 eV (0.5%), and more held layers by 0.007 eV (0.4%), where the percentages are of those energies' mean size.", "method": "Plane-wave PAW DFT in our DFT code. rev-vdW-DF2 made the structures and vibrations, from starts that learned potentials proposed, and r²SCAN+rVV10, optB88-vdW and RPBE are single points on those structures. optB88-vdW is close kin to rev-vdW-DF2, so their agreement shows little, and RPBE has no dispersion, so it binds large fragments too weakly. A star marks what is adsorbed. Each fragment is alone in its cell on a clean face, where a film that grows is crowded and rough. Energies are electronic, with no zero-point energy unless they say so. The slab is Mo66, with its lowest 30 atoms held, in a cell of 1.11 nm² by 25 Å, with a dipole correction. Its k-mesh is 2×2 shifted for structures and 3×3 for energies, which are extrapolated from a Gaussian smearing of 0.2 eV. Each energy had a search for lower electronic states. rev-vdW-DF2's also tested for a magnet, and the other methods have spin only where it found one. Wavenumbers are with the slab held still, so by the reduced mass the stretch of a bond to one of its atoms is too low, by up to about half where that atom is much the lighter. Reactants and products are each at their lowest found, and apart, from runs that aren't among those timed here. Free molecules and solids were relaxed in rev-vdW-DF2 too, in cells and meshes of their own, and each method has one cutoff for them and the slab. Atoms count as bonded within 1.22 times the sum of their covalent radii plus 0.1 Å, and hollows of different stacking aren't told apart.", "search": "The learned potential PET-MAD began 18 scans and 40 guesses with the bonds half made, and refined the lowest, which it also tried at 24 other places. Another learned potential climbed from 32 copies of the lowest tops. DFT tried 4 of the lowest paths, and a lower one may exist. Moves between sites and conformers are taken to be faster than the step. One calculator jumped between all these structures, which is the likely cause of any warning on its trajectory's energy.", "known_errors": ["Against 15 barriers of small molecules on Ru, Rh, Ir and NiAl, derived from measurements (three are those of functionals that match molecular beams, one of them RPBE), the mean absolute error was 0.41 eV (46% of the mean size) in rev-vdW-DF2, 0.50 (55%) in r²SCAN+rVV10, 0.35 (39%) in optB88-vdW and 0.16 (18%) in RPBE. On average rev-vdW-DF2 put the 7 from the gas 0.56 eV (77%) too low, the 5 splittings on the surface 0.29 eV (31%) too low and the 3 recombinations 0.28 eV (22%) too high. In rev-vdW-DF2, 29 differences between them of over 0.2 eV (0.87 on average) were 58% off, and 86% had the right sign. So rev-vdW-DF2 missed our pass mark (0.2 eV and 25%, with differences under 50% off and 85% right in sign). RPBE met it. Trends between faces are barely tested. No measured case had a halogen, a precursor or a large ligand, or was on Mo or a silicide.", "A random 162 steps were searched again on PET-MAD alone, about three times as hard and from another seed. In rev-vdW-DF2 its top was over 0.1 eV lower (about 14% of a typical barrier) in 24, and that much higher in 11. Only 10 of the lower ones were converged saddles that lead to the products, and those were at most 0.5 eV lower.", "As a test of the program alone, VASP made r²SCAN+rVV10 single points on the same structures for 1099 steps of smaller fragments without spin. Its barriers differed from our DFT code's by a mean 0.004 eV (0.6% of their mean size), and by at most 0.03."], "outcome": "The top is a saddle that was converged on DFT's forces, with a negative curvature along its mode. DFT relaxations from its two sides gave the structures before and after it. Those could stop at 0.05 eV/Å, so either may be a shelf and no true minimum.", "top_above_the_reactants_eV": {"rev-vdW-DF2": 0.36, "r²SCAN+rVV10": 0.35, "optB88-vdW": 0.37, "RPBE": 0.35, "range": "0.02 eV, 6% of their mean size (0.02 eV without RPBE)"}, "top_above_the_free_molecule_eV": {"rev-vdW-DF2": -1.41, "r²SCAN+rVV10": -1.7, "optB88-vdW": -1.3, "RPBE": -0.51, "range": "1.19 eV, 97% of their mean size (0.40 eV without RPBE)", "signs": "agree"}, "reaction_energy_eV": {"rev-vdW-DF2": -0.79, "r²SCAN+rVV10": -0.9, "optB88-vdW": -0.83, "RPBE": -0.82, "range": "0.11 eV, 13% of their mean size (0.11 eV without RPBE)", "signs": "agree"}, "rates": {"about": "By transition-state theory, at kT/h over the highest in free energy of the top and the two sides, with no tunnelling, diffusion or count of equivalent paths. Where two fragments meet, a constant is per site, and is to be multiplied by both coverages. The adsorbate's atoms vibrate harmonically on a rigid slab, with imaginary modes and those under 50 cm⁻¹ raised to that, which understates the entropy of what is loosely bound.", "°C": [200, 300, 400], "forward": {"rev-vdW-DF2_zero_point_change_to_the_top_eV": -0.1, "rev-vdW-DF2_prefactor_over_the_top_at_300_°C_per_s": "7.4e+12", "log10_rate_constant_per_s": {"rev-vdW-DF2": [10.0, 10.6, 11.0], "r²SCAN+rVV10": [10.2, 10.7, 11.1], "optB88-vdW": [10.0, 10.5, 10.9], "RPBE": [10.2, 10.7, 11.1], "range": [0.2, 0.2, 0.2], "range_without_RPBE": [0.2, 0.2, 0.2]}}, "backward": {"rev-vdW-DF2_zero_point_change_to_the_top_eV": 0.0, "rev-vdW-DF2_prefactor_over_the_top_at_300_°C_per_s": "9.2e+12", "log10_rate_constant_per_s": {"rev-vdW-DF2": [0.7, 2.8, 4.4], "r²SCAN+rVV10": [-0.3, 2.0, 3.7], "optB88-vdW": [0.2, 2.5, 4.1], "RPBE": [0.6, 2.7, 4.3], "range": [1.0, 0.8, 0.7], "range_without_RPBE": [1.0, 0.8, 0.7]}}, "from_the_gas": {"about": "Of an ideal gas that is trapped at every collision, and then either leaves or takes this step, on 15 sites a nm².", "collisions_per_site_and_s_at_10_Pa": [12000.0, 11000.0, 10000.0], "log10_chance_per_collision": {"rev-vdW-DF2": [0.0, 0.0, 0.0], "r²SCAN+rVV10": [0.0, 0.0, 0.0], "optB88-vdW": [0.0, 0.0, 0.0], "RPBE": [0.0, -0.1, -0.3], "range": [0.0, 0.1, 0.3], "range_without_RPBE": [0.0, 0.0, 0.0]}}}, "in_rev-vdW-DF2": {"apart": {"CH3CHCH2*": "C to 2 Mo (×2); H to 1 Mo", "CH2CHCH2*": "C to 2 Mo (×2); C to 1 Mo", "H*": "H to 2 Mo"}, "along_the_path": {"before": {"eV_against_the_top_on_the_structures_mesh": -0.09, "parting_C6–H7_Å": 1.18, "bonded": "C to 2 Mo; C to 1 Mo (×2); H to 1 Mo"}, "top": {"eV_against_the_top_on_the_structures_mesh": 0.0, "parting_C6–H7_Å": 1.48, "bonded": "C to 2 Mo; C to 1 Mo (×2); H to 2 Mo"}, "after": {"eV_against_the_top_on_the_structures_mesh": -0.69, "parting_C6–H7_Å": 2.52, "bonded": "C to 2 Mo (×2); C to 1 Mo; H to 3 Mo"}}, "at_the_top": {"bonds_to_the_slab_Å": {"C1–Mo(s)": [2.35, 2.36], "C4–Mo(s)": [2.17], "C6–Mo(s)": [2.41], "H7–Mo(s)": [1.89, 2.08]}, "own_bonds_Å": {"C1–H2": 1.11, "C1–H3": 1.1, "C1–C4": 1.46, "C4–H5": 1.09, "C4–C6": 1.45, "C6–H8": 1.1, "C6–H9": 1.1}, "bader_charge_e": -0.67, "bader_charges_e": {"C1": -0.35, "H2": 0.02, "H3": 0.02, "C4": -0.17, "H5": 0.06, "C6": -0.14, "H7": -0.19, "H8": 0.03, "H9": 0.05}, "work_function_eV": {"clean": 4.45, "with_it": 4.0}, "d_band_centre_of_the_bonded_atoms_when_clean_eV": -0.15, "largest_move_of_a_slab_atom_Å": 0.21, "wavenumbers_cm-1": "831i 66 115 119 300 359 393 532 635 653 699 899 918 951 1024 1134 1143 1192 1316 1370 1401 1476 2850 2946 2972 3019 3074", "structure_Å": "C1 0.00 0.00 1.99; H2 -0.06 1.11 2.04; H3 -0.75 -0.49 2.63; C4 1.37 -0.49 2.12; H5 2.21 0.20 2.08; C6 1.60 -1.90 2.37; H7 1.15 -2.79 1.28; H8 2.65 -2.19 2.53; H9 0.91 -2.42 3.04; Mo(s) 0.80 -1.29 0.18; Mo(s) -1.24 0.51 0.06; Mo(s) 2.74 -3.28 0.03"}}, "notes": ["No barrier was sought between the gas and its adsorbed state."], "run_times": ["a search for a fragment's poses with the learned potential PET-MAD (75 atoms): 380 s on 16 vCPUs (AMD EPYC).", "a search for a step's saddles with the learned potential PET-MAD (75 atoms): 334 s on 16 vCPUs (AMD EPYC).", "rev-vdW-DF2 search for a saddle and its ends in our DFT code, with the learned potential PET-MAD choosing the steps, 2 runs (75 atoms): 315 to 670 s each on 16 vCPUs (AMD EPYC).", "rev-vdW-DF2 relaxation of a slab in our DFT code (66 atoms): 29 s on 16 vCPUs (AMD EPYC).", "rev-vdW-DF2 single point on a slab in our DFT code, with a search for lower electronic states, 3 runs (66 to 75 atoms): 16 to 300 s each on 16 vCPUs (AMD EPYC).", "r²SCAN+rVV10 single point on a slab in our DFT code, with a search for lower electronic states, 2 runs (66 to 75 atoms): 117 to 247 s each on 16 vCPUs (AMD EPYC, Intel Xeon).", "optB88-vdW single point on a slab in our DFT code, with a search for lower electronic states, 2 runs (66 to 75 atoms): 36 to 48 s each on 16 vCPUs (AMD EPYC).", "RPBE single point on a slab in our DFT code, with a search for lower electronic states, 2 runs (66 to 75 atoms): 34 to 61 s each on 16 vCPUs (AMD EPYC).", "searches for saddles and their ends with a learned potential, and not DFT (75 atoms): 22 s on one shared H100.", "rev-vdW-DF2 force constants of an adsorbate by finite differences in our DFT code, 2 runs (75 atoms): 368 to 546 s each on 16 vCPUs (AMD EPYC)."]}